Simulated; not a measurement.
{"formula": "Ti3Fe2Ru", "space_group": "P4/mmm", "property": "orbital make-up of the electronic states", "method": {"name": "r²SCAN, with Löwdin's projections of the states", "program": "our DFT code", "known_error": "In our tests on 61 crystals, our DFT code and VASP agreed within 0.05 eV on a centre and 1 point on a share nine times in ten, but another choice of orbitals often changes a share by 10 to 60% of itself, and typically moves a centre by 0.1 eV, or by 0.3 for an early metal's d and 0.7 for a metal's p."}, "notes": ["Our DFT code projects the states on free atoms' orbitals, made orthogonal by Löwdin's method, and our own script averages over energy, so counts and shares are approximate.", "A shell's centre is the mean energy of the middle 80% of its filled states, over all its element's atoms, and its marks are the means around their 10% and 90% points. Its count includes its share of the bonds, so a formally empty shell has one too.", "Energies are from the Fermi level, and states are counted down to −12 eV, or −17 for Ti 3d. A shell may have gaps between its marks, so its centre is a mean and needn't be a level. Weight in a distant band can pull a mark far out, and the centre too.", "Densities of states are of both spins, and are converged to about 5%, except beside narrow peaks and in dips. Those at the Fermi level are averaged over about 0.1 eV, so beside a steep edge they take in its tail.", "The rest of the states lies in shells that aren't named, such as most elements' outer s, or in no orbital, as between the atoms. Most metals' empty p shells aren't projected on, so their neighbours' counts and shares take in part of that weight.", "The remaining notes are on the crystal's structure and ground state.", "r²SCAN puts the magnetic metals Cr, Fe and Co too low in energy beside many of their compounds, so one that has been made can seem unstable, most of all where that element is among its competing phases.", "r²SCAN can give a metal moments that are too large, or that the real one lacks, and can choose the wrong order."], "caution": "The crystal's structure or ground state is in some doubt; see the notes after the results.", "values": {"filled_shells": {"Ti 3d": {"electrons_per_atom": 2.9, "centre_eV": -2.28, "lower_mark_eV": -4.0, "upper_mark_eV": -0.9}, "Fe 3d": {"electrons_per_atom": 7.0, "centre_eV": -1.85, "lower_mark_eV": -3.2, "upper_mark_eV": -0.8}, "Ru 4d": {"electrons_per_atom": 7.4, "centre_eV": -2.89, "lower_mark_eV": -4.4, "upper_mark_eV": -1.3}}, "states_at_the_fermi_level_per_eV_per_atom": 0.37, "mean_states_per_eV_per_atom_in_ranges_from_the_fermi_level": {"−1.5 to 0 eV": 1.05, "−0.3 to 0 eV": 0.33, "0 to 0.3 eV": 0.35, "0 to 1.5 eV": 0.86}, "shares_at_the_fermi_level_percent": {"Fe 3d": 39, "Ti 3d": 34, "Ru 4d": 5, "the rest": 22}, "states_at_the_fermi_level_per_eV_per_atom_of_its_element": {"Ti 3d": 0.25, "Fe 3d": 0.44, "Ru 4d": 0.11}}, "structure": {"cell": {"a": 3.005, "c": 8.941}, "sites": [["Ti", "1a", 0, 0, 0], ["Ti", "2g", 0, 0, 0.3263], ["Fe", "2h", 0.5, 0.5, 0.164], ["Ru", "1d", 0.5, 0.5, 0.5]], "relaxed_in": "r²SCAN", "starting_structure": "a calculated one from the Alexandria database"}, "ground_state": {"method": "r²SCAN", "program": "our DFT code", "energy_above_hull_meV_per_atom": 15, "magnetic_order": "antiferromagnetic", "kind_of_order_is_decided_in_this_method": false}, "notes_on_the_results": {"notes": ["Within 1.5 eV of the Fermi level the density of states, per eV and atom and averaged over about 0.1 eV, is highest (2.11) at the lower end of that range. Within 1.5 eV of the Fermi level it is lowest (0.32) at +0.15 eV.", "The remaining notes are on the crystal's structure and ground state.", "The magnetic order is undecided, since the lowest states are too close to rank with confidence."]}, "run_times": {"this_property": ["Our DFT code, r²SCAN single point with density of states, 4 runs (12 atoms, 1,936-point k-mesh for the density of states, spin-polarised): from 55 s (432 k-points) to 2.6 min (972 k-points) on 16 vCPUs (AMD EPYC), summing to 6.6 min."]}}